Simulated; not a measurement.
{"material": "amorphous Zn₅₇In₂₉Ga₁₄ oxide", "family": "amorphous oxide semiconductors", "design": {"base": "Zn", "second": "Ga", "second_percent": 14, "third": "In", "third_percent": 29, "fourth": null, "fourth_percent": 0}, "nominal_atomic_percent": {"Ga": 6.32, "In": 13.09, "O": 54.85, "Zn": 25.73}, "method": "One cell of this glass, which learned potentials quenched from the melt and DFT then relaxed. One cell's values scatter about the glass's. Springs kept the hot anions from pairing. So fast a quench leaves more disorder than a real glass has, and the composition may really crystallise or unmix. VASP then calculated the cells in r²SCAN+rVV10 at one k-point, without spin. A cell counts as relaxed if no force is over 0.15 eV/Å. A learned potential proposes how the ions follow a strain or a field, and directions in which it slides are pinned. That can leave one cell's modulus a fifth too high. The moduli are Voigt's averages, an upper bound. Neighbours are counted within 1.32 times the cation's usual distance to its three nearest anions, and their means are over the cations. The mean bond length averages each kind of bond's median. The formation energy is from the elements' crystals and molecules, whose runs had their own cutoff and k-meshes, with no correction. The electrons' responses are plain r²SCAN's. ε∞ is from our DFT code, by perturbation theory on a 3×3×3 mesh, with the cells as VASP had relaxed them. The ions' part of κ is VASP's, with Born charges from a finite field at one k-point. The spectrum is VASP's, of independent electrons on a 3×3×3 mesh, with the empty bands raised by HSE06's shift. Tauc's line is fitted where α is 30,000 to 200,000 per cm, and no gap is given where it ends well below the cells' lowest transitions. The index is at 633 nm, from our DFT code's ε∞, with that spectrum's dispersion.", "check_against_measurements": {"summary": "Against measurements on dense films and bulk glasses of oxides and oxynitrides, this method's mean error, and its root-mean-square error in a change, were: density 1% low and 5% (45 cases); Young's modulus 18% low and 21% (29 cases); index 1% high and 3% (34 cases); dielectric constant κ 3% low and 37% (76 cases); Tauc gap 13% low and 23% (31 cases, and 1 with no value). Over amorphous materials of all sorts, they were 1% high and 2% for 50 bond lengths, and 1% high and 13% for 53 coordination numbers. No formation energy or thermal conductivity was compared. Those cases had ε∞ from VASP's finite field at one k-point, so the index and κ with our DFT code's ε∞ haven't been compared with measurements.", "properties": {"density": {"bar": "met", "least_change_taken_as_resolved": "12%"}, "Young's modulus": {"bar": "missed, with an error in a change of 21% (23% among films), against a bar of 11% and 64% for predicting no change", "least_change_taken_as_resolved": "26%"}, "refractive index": {"bar": "missed, with an error in a change of 4.1% among films, against a bar of 3.5% and 19% for predicting no change", "least_change_taken_as_resolved": "7%"}, "dielectric constant κ": {"bar": "missed, with an error in a change of 37% (45% among films), against a bar of 15% and 90% for predicting no change", "least_change_taken_as_resolved": "57%"}, "mean bond length": {"bar": "missed, with an error in a change of 2.7% among films, against a bar of 2% and 22% for predicting no change", "least_change_taken_as_resolved": "4%"}, "mean coordination number": {"bar": "missed, with an error in a change of 13% (15% among films), against a bar of 10% and 69% for predicting no change", "least_change_taken_as_resolved": "17%"}}}, "atoms_in_the_cell": {"Ga": 7, "In": 13, "O": 56, "Zn": 26}, "density_g_per_cm3": 5.872, "youngs_modulus_gpa": 91.666, "mean_coordination": 4.522, "mean_bond_length_angstrom": 2.015, "formation_energy_ev_per_atom": -1.695, "static_dielectric_constant": 13.223, "refractive_index": 2.122, "bulk_modulus_gpa": 87.703, "shear_modulus_gpa": 34.57, "electronic_dielectric_constant": 4.215, "hse06_gap_between_levels_at_gamma_ev": 2.35, "failures": [], "structure_from_the_learned_potential": {"cubic_cell_side_angstrom": 10.935, "positions_angstrom": {"Ga": [[3.745, 6.118, 5.477], [1.833, 7.166, 2.791], [10.382, 6.377, 8.371], [9.809, 10.363, 5.669], [9.977, 0.292, 10.365], [1.426, 2.163, 3.109], [4.306, 2.818, 4.206]], "In": [[9.463, 6.855, 1.57], [6.591, 8.226, 6.236], [7.601, 2.507, 4.775], [3.469, 0.462, 9.444], [2.126, 1.387, 6.491], [1.368, 4.75, 0.771], [9.891, 10.55, 2.583], [7.1, 9.69, 3.398], [0.371, 3.177, 8.66], [4.72, 8.493, 9.253], [9.943, 7.325, 4.974], [7.553, 6.617, 9.514], [1.694, 8.55, 7.27]], "O": [[0.418, 10.077, 10.847], [9.579, 7.523, 9.643], [0.811, 6.48, 4.224], [8.456, 10.27, 9.718], [7.074, 4.749, 8.6], [6.782, 1.707, 8.216], [5.367, 6.556, 6.147], [9.861, 4.678, 9.022], [4.335, 3.85, 7.447], [8.919, 2.715, 6.421], [3.64, 4.49, 4.59], [6.415, 8.045, 10.546], [7.274, 4.54, 5.412], [2.335, 9.017, 2.696], [5.645, 1.937, 5.102], [4.849, 3.154, 2.437], [1.963, 1.767, 8.671], [3.345, 0.361, 0.74], [6.007, 5.756, 2.615], [2.028, 2.924, 1.564], [4.497, 2.451, 10.156], [6.832, 0.076, 1.65], [2.751, 5.942, 1.655], [10.529, 9.304, 4.216], [8.038, 3.066, 2.843], [4.453, 6.469, 9.064], [2.517, 9.9, 5.865], [5.652, 9.449, 7.595], [8.663, 8.887, 1.854], [9.972, 1.666, 9.155], [10.285, 4.652, 1.09], [1.059, 3.444, 6.656], [0.516, 7.301, 1.283], [4.004, 0.888, 7.299], [3.504, 7.044, 3.921], [2.376, 6.45, 6.696], [8.502, 10.48, 6.967], [7.88, 5.943, 0.549], [9.579, 0.989, 1.075], [5.283, 10.425, 10.04], [5.465, 9.552, 4.779], [5.509, 8.799, 2.115], [7.841, 7.956, 4.61], [7.89, 7.449, 7.646], [1.841, 4.466, 9.659], [8.551, 0.229, 4.197], [2.838, 9.392, 8.864], [0.22, 0.717, 5.843], [9.105, 5.959, 3.43], [10.125, 5.845, 6.592], [0.134, 3.228, 3.841], [10.569, 8.729, 6.777], [0.917, 0.399, 2.832], [1.078, 7.175, 8.884], [7.357, 3.186, 0.231], [2.755, 1.795, 4.416]], "Zn": [[3.302, 3.338, 8.94], [4.106, 5.285, 2.817], [7.82, 1.692, 1.398], [1.784, 10.341, 1.301], [7.23, 5.957, 4.166], [5.459, 5.38, 7.681], [9.059, 8.981, 8.19], [6.307, 3.041, 9.565], [5.05, 10.442, 1.071], [6.156, 7.125, 1.308], [6.591, 4.058, 1.851], [4.455, 10.324, 6.216], [6.675, 10.769, 8.681], [2.655, 6.01, 8.677], [7.556, 9.56, 0.344], [8.897, 4.263, 10.713], [4.17, 8.764, 3.517], [9.697, 4.15, 2.904], [8.671, 1.341, 7.76], [3.802, 2.311, 1.031], [1.029, 5.191, 5.711], [5.356, 2.29, 7.005], [8.384, 4.632, 6.999], [1.5, 10.015, 4.246], [0.433, 8.196, 10.467], [10.589, 2.565, 5.541]]}}, "structure_relaxed_by_dft": {"cubic_cell_side_angstrom": 10.898, "positions_angstrom": {"Ga": [[3.74, 6.096, 5.451], [1.843, 7.149, 2.768], [10.336, 6.356, 8.334], [9.774, 10.298, 5.664], [9.949, 0.301, 10.33], [1.428, 2.176, 3.093], [4.292, 2.801, 4.194]], "In": [[9.413, 6.829, 1.543], [6.599, 8.227, 6.236], [7.577, 2.47, 4.754], [3.452, 0.465, 9.429], [2.121, 1.349, 6.476], [1.359, 4.772, 0.747], [9.854, 10.51, 2.579], [7.079, 9.656, 3.393], [0.366, 3.164, 8.608], [4.69, 8.456, 9.256], [9.916, 7.275, 4.939], [7.506, 6.571, 9.493], [1.699, 8.52, 7.251]], "O": [[0.423, 10.043, 10.808], [9.533, 7.471, 9.658], [0.813, 6.438, 4.183], [8.431, 10.231, 9.682], [7.04, 4.711, 8.574], [6.758, 1.696, 8.185], [5.379, 6.551, 6.093], [9.802, 4.647, 8.957], [4.288, 3.862, 7.381], [8.896, 2.689, 6.396], [3.582, 4.467, 4.57], [6.398, 8.02, 10.508], [7.222, 4.49, 5.415], [2.332, 9.008, 2.681], [5.625, 1.897, 5.085], [4.85, 3.166, 2.43], [1.937, 1.738, 8.653], [3.327, 0.391, 0.755], [5.978, 5.753, 2.635], [2.014, 2.946, 1.542], [4.474, 2.449, 10.104], [6.804, 0.083, 1.668], [2.775, 5.945, 1.598], [10.505, 9.252, 4.201], [8.02, 3.064, 2.837], [4.462, 6.429, 9.036], [2.515, 9.887, 5.862], [5.62, 9.397, 7.595], [8.632, 8.854, 1.852], [9.921, 1.675, 9.12], [10.24, 4.648, 1.066], [1.083, 3.406, 6.62], [0.513, 7.27, 1.283], [4.001, 0.897, 7.298], [3.494, 7.027, 3.895], [2.37, 6.446, 6.667], [8.416, 10.402, 6.929], [7.811, 5.893, 0.566], [9.549, 0.993, 1.082], [5.258, 10.391, 10.028], [5.46, 9.538, 4.773], [5.491, 8.776, 2.115], [7.833, 7.951, 4.607], [7.892, 7.384, 7.622], [1.817, 4.454, 9.603], [8.526, 0.246, 4.192], [2.816, 9.355, 8.866], [0.211, 0.699, 5.838], [9.053, 5.944, 3.413], [10.105, 5.812, 6.545], [0.17, 3.282, 3.845], [10.534, 8.712, 6.783], [0.896, 0.414, 2.834], [1.071, 7.146, 8.853], [7.326, 3.164, 0.229], [2.746, 1.764, 4.401]], "Zn": [[3.28, 3.331, 8.885], [4.089, 5.245, 2.787], [7.785, 1.69, 1.401], [1.772, 10.327, 1.302], [7.184, 5.935, 4.195], [5.465, 5.359, 7.613], [9.031, 8.938, 8.191], [6.276, 3.037, 9.527], [5.015, 10.422, 1.094], [6.145, 7.11, 1.319], [6.608, 4.097, 1.83], [4.467, 10.317, 6.2], [6.644, 10.728, 8.664], [2.658, 5.986, 8.632], [7.512, 9.537, 0.346], [8.87, 4.214, 10.653], [4.153, 8.756, 3.525], [9.667, 4.147, 2.891], [8.633, 1.311, 7.721], [3.798, 2.34, 1.02], [1.053, 5.126, 5.637], [5.346, 2.307, 6.982], [8.377, 4.596, 6.981], [1.504, 9.995, 4.237], [0.447, 8.165, 10.429], [10.554, 2.544, 5.507]]}}, "run_times": ["r²SCAN response to a field in our DFT code, 4 runs (95 to 102 atoms): 28 to 37 s each on one H100."]}